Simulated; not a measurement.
{"formula": "KCeSiS4", "space_group": "P2_1", "property": "dielectric response", "method": {"name": "r²SCAN+rVV10 finite displacements for the vibrations and the Born charges, by forces and Berry phases, and HSE06 perturbation theory for the electronic permittivity, at 0 K, in its magnetic order", "program": "dft", "known_error": "In our tests of this method on magnetic insulators in which HSE06 gave a value, most of them with a U, the electronic permittivity was typically 5% from the measured one (12 crystals, whose mean errors reached 10%), and the static one typically 7% (15, many measured at room temperature, whose mean errors reached 21%)."}, "notes": ["Perturbation theory here doesn't take r²SCAN with spin, so the electronic permittivity is HSE06's, on the same structure.", "The indices and the reflectance, at normal incidence, hold well below the gap and above the vibrations, and the polarisability is by Clausius and Mossotti's relation. A single permittivity is a mean over directions, and the single index and the reflectance follow from the mean electronic permittivity. The principal indices are listed lowest first, and the birefringence is their spread.", "Tensors have x along a and y in the plane of a and b, and a Born tensor is that of the atom at its site's listed position, with a row for each direction of the field. An element's sites are numbered in the structure's order.", "The listed frequencies are harmonic, at Γ and transverse, with each degenerate set given once. Stability away from Γ wasn't calculated.", "The static permittivity is for a cell that keeps its shape, so it leaves out any part from a piezoelectric strain.", "The remaining notes are on the crystal's structure and ground state.", "r²SCAN leaves the 4f electron of trivalent Ce at the Fermi level, which can make an insulator a metal. A partly filled 4f shell has several states in r²SCAN, and a calculation can end in one that is up to 0.1 eV per atom above the lowest.", "r²SCAN+rVV10 can choose the wrong magnetic order, or give one to a crystal that really has none."], "caution": "Some of these results are doubtful; see the notes after them.", "structure": {"cell": {"a": 6.536, "b": 6.608, "c": 8.562, "beta": 107.62}, "sites": [["K", "2a", 0.2253, 0, 0.4328], ["Ce", "2a", 0.2663, 0.0172, 0.9456], ["Si", "2a", 0.2876, 0.4887, 0.1874], ["S", "2a", 0.0935, 0.4893, 0.3429], ["S", "2a", 0.1003, 0.4556, 0.9366], ["S", "2a", 0.4829, 0.7516, 0.2205], ["S", "2a", 0.4852, 0.7495, 0.7659]], "relaxed_in": "r²SCAN+rVV10", "starting_structure": "a calculated one from the Materials Project"}, "values": {"static_permittivity": 10.3, "electronic_permittivity": 4.29, "ionic_permittivity": 6.04, "refractive_index": 2.07, "principal_refractive_indices": [1.919, 2.119, 2.17], "birefringence": 0.251, "reflectance_below_the_gap": 0.122, "electronic_polarisability_Å3_per_formula_unit": 22.0, "static_permittivity_tensor": [[11.2, 0, -0.13], [0, 13.4, 0], [-0.13, 0, 6.35]], "electronic_permittivity_tensor": [[4.71, 0, -0.05], [0, 4.49, 0], [-0.05, 0, 3.68]], "born_charges_e": [{"site": "K", "mean": 1.34, "tensor": [[1.15, -0.01, -0.04], [-0.01, 1.17, 0.01], [-0.08, -0.02, 1.7]]}, {"site": "Ce", "mean": 3.64, "tensor": [[4.69, -0.05, -0.15], [0.01, 3.94, 0.05], [0.1, 0.17, 2.29]]}, {"site": "Si", "mean": 2.35, "tensor": [[3.11, 0.07, 0.03], [0.04, 2.41, 0.29], [-0.39, 0.04, 1.54]]}, {"site": "S1", "mean": -1.78, "tensor": [[-2.51, 0.05, 0.07], [0.09, -1.07, 0.03], [0.31, 0.07, -1.75]]}, {"site": "S2", "mean": -1.89, "tensor": [[-2.36, 0.32, -0.18], [0.27, -1.89, -0.28], [-0.14, -0.16, -1.41]]}, {"site": "S3", "mean": -1.86, "tensor": [[-2.07, -0.04, 0.22], [-0.04, -2.35, 0.22], [0.14, 0.12, -1.16]]}, {"site": "S4", "mean": -1.81, "tensor": [[-2.01, -0.01, 0.05], [0, -2.2, 0.27], [0.07, 0.07, -1.21]]}], "infrared_active_frequencies_cm-1": [72, 75, 78, 81, 81, 88, 89, 94, 114, 116, 122, 133, 135, 145, 151, 156, 157, 159, 164, 180, 183, 198, 213, 223, 231, 243, 259, 267, 271, 288, 292, 403, 405, 511, 513, 518, 527, 560, 560], "permittivity_that_each_adds": [0.84, 0.09, 0.08, 0.63, 0.06, 0.06, 0.38, 0.18, 0.01, 0.0, 0.0, 0.19, 0.29, 0.02, 0.33, 0.19, 1.18, 0.24, 0.25, 0.03, 0.02, 0.03, 0.02, 0.11, 0.0, 0.07, 0.1, 0.14, 0.01, 0.0, 0.09, 0.0, 0.01, 0.13, 0.01, 0.02, 0.06, 0.16, 0.0], "other_optical_frequencies_cm-1": [], "highest_polar_longitudinal_frequency_cm-1": 593}, "ground_state": {"method": "r²SCAN+rVV10", "program": "dft", "energy_above_hull_meV_per_atom": 0, "magnetic_order": "ferromagnetic", "kind_of_order_is_decided_in_this_method": false}, "notes_on_the_results": {"notes": ["Of the 6.04 that the ions add to the mean permittivity, 1.18 comes from the vibration at 157 cm⁻¹ (kinetic energy 60% S and 33% Ce), 0.84 from that at 72 cm⁻¹ (41% Ce, 34% S and 23% K) and 0.63 from that at 81 cm⁻¹ (48% K, 30% S and 18% Ce). The polar vibrations' mean frequency, weighted by what each adds and taken over inverse squares, is 110 cm⁻¹.", "The lowest optical vibration's kinetic energy is 41% Ce, 34% S and 23% K, and the highest one's 66% Si and 33% S.", "Where the gap without exact exchange is narrow or closed, as it is here, HSE06's electronic permittivity can be far off.", "For comparison, the crystal was relaxed again and calculated wholly in PBEsol, with a U of 4 eV on Ce, without dispersion forces. Its volume there is 0.1% larger. Its gap on the k-mesh is then 2.48 eV. That gives a mean electronic permittivity of 4.82 and a static one of 10.8, with the lowest vibration at 66 cm⁻¹. That relaxation, and any run in PBEsol with phonons or Berry phases, count in this record's times, but not in its values.", "The remaining notes are on the crystal's structure and ground state.", "The magnetic order is undecided, since the lowest states are too close to rank with confidence.", "The gap depends on the order: in r²SCAN+rVV10 and on the same k-points, another state, with opposed spins and no net moment, has a gap that is 0.06 eV wider.", "Beside the open 4f shell of trivalent Ce, the gap in r²SCAN+rVV10 usually opens at the 4f levels, and one of this size was typically a third of HSE06's in our tests."]}, "run_times": {"this_property": ["r²SCAN+rVV10 finite-difference Γ-point phonons with their ground state, with its SCF unconverged (14 atoms, 72 k-points, spin-polarised): 3.4 min on 16 vCPUs (AMD EPYC).", "r²SCAN+rVV10 finite-difference Γ-point phonons with their ground state (14 atoms, 72 k-points, spin-polarised): 82 min on 16 vCPUs (AMD EPYC).", "r²SCAN+rVV10 single point with Berry-phase polarisation, with its SCF unconverged, 2 runs (14 atoms, 180 k-points, spin-polarised): 3.7 to 13 min each on 16 vCPUs.", "r²SCAN+rVV10 single point with Berry-phase polarisation, 43 runs (14 atoms, 180 k-points, spin-polarised): 3.6 to 36 min each on 16 vCPUs, summing to 9.5 h.", "HSE06 single point (14 atoms, 24 k-points, spin-polarised): 19 min on 16 vCPUs (AMD EPYC).", "HSE06 DFPT permittivity and Born charges with their ground state (14 atoms, 24 k-points, spin-polarised): 74 min on 32 vCPUs (Intel Xeon).", "PBEsol+U single point, 4 runs (14 atoms, spin-polarised): from 24 s (18 k-points, light settings) to 3.9 min (24 k-points) on 4 vCPUs (AMD EPYC), summing to 5.5 min.", "PBEsol+U single point (14 atoms, 120 k-points, spin-polarised): 1.9 min on 16 vCPUs (AMD EPYC).", "PBEsol+U search for the lowest filling of the orbitals, 2 runs (14 atoms, 12 k-points, spin-polarised, light settings): 1.8 to 2.5 min each on 4 vCPUs (AMD EPYC).", "PBEsol+U relaxation (14 atoms, 24 k-points, spin-polarised, 7 steps): 94 s on 16 vCPUs (AMD EPYC).", "PBEsol+U single point with band energies, 2 runs (14 atoms, 120 k-points, spin-polarised): 44 s (bands at 21 k-points) and 53 s (bands at 76 k-points) on 16 vCPUs (AMD EPYC).", "PBEsol+U DFPT Γ-point phonons, permittivity and Born charges with their ground state (14 atoms, 48 k-points, 192-point k-mesh for the field's response in a reduced basis, 480-point k-mesh for the sum of the electric susceptibility, spin-polarised): 34 min on 16 vCPUs (AMD EPYC).", "Together these used 235 vCPU-hours."]}}